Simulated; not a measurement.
{"formula": "TlBiCo2Cl8", "space_group": "R-3", "property": "band gap", "method": {"name": "HSE06, without phonons or spin–orbit coupling, but for the values that name the coupling", "program": "dft", "known_error": "In our tests on 44 magnetic insulators of 3d metals, HSE06 missed the measured gap, mostly an edge of absorption, by 0.7 eV on average, and was usually too wide."}, "notes": ["HSE06's band edges were sought on its k-mesh, at points where the ground state's bands lie at or near their edges, and where its own levels pointed to a narrower gap. So a place that symmetry doesn't fix is usually taken from those bands, and is only rough.", "Excitations within a partly filled d shell can absorb light far below this gap.", "That is with the moments along c, and is only an estimate, since a magnet's band edges may be other states in the two methods.", "Coordinates of k are in the reciprocal axes of the conventional cell.", "The remaining notes are on the crystal's structure and ground state.", "r²SCAN+U+rVV10 can choose the wrong magnetic order, or give one to a crystal that really has none."], "values": {"band_gap_eV": 3.96, "gap_type": "indirect", "valence_top_at": "zone-boundary point k = (0, 0.5, 1)", "conduction_bottom_at": "near k = (0.31, 0.35, 0.01)", "least_direct_gap_eV": 4.0, "least_direct_gap_at": "zone-boundary point k = (0, 0.5, 1)", "band_gap_with_spin_orbit_eV": 3.37, "sizes_of_the_largest_moments_within_atomic_spheres_μB": {"Co": 2.56}}, "structure": {"cell": {"a": 6.35, "c": 27.091}, "sites": [["Tl", "3a", 0, 0, 0], ["Bi", "3b", 0, 0, 0.5], ["Co", "6c", 0, 0, 0.2534], ["Cl", "6c", 0, 0, 0.3346], ["Cl", "18f", 0.0184, 0.3585, 0.558]], "relaxed_in": "r²SCAN+U+rVV10 (U = 2.3 eV on Co)", "starting_structure": "a calculated one from the Alexandria database"}, "ground_state": {"method": "r²SCAN+U+rVV10", "program": "dft", "energy_above_hull_meV_per_atom": 73, "band_gap_eV": 3.07, "band_gap_with_spin_orbit_eV": 2.48, "magnetic_order": "antiferromagnetic"}, "notes_on_the_results": {"notes": ["The gap with spin–orbit coupling is HSE06's, less the 0.59 eV that the coupling takes from the gap in r²SCAN+U+rVV10 on this structure."]}, "run_times": {"this_property": ["HSE06 single point with band energies (12 atoms, 25 k-points, bands at 6 k-points, spin-polarised): 80 s on 16 vCPUs (Intel Xeon)."]}}